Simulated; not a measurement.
{"material": "amorphous SiO₂/largely crystalline HfO₂ with an oxide layer of 75% Dy and 25% B", "family": "dipole layers between amorphous silica and largely crystalline hafnia", "design": {"dopant": "Dy", "codopant": "B", "share": 25}, "added_cations_1e14_per_cm2": {"B": 1.81, "Dy": 5.44}, "method": "Learned potentials made this structure. NEP89 quenched the two films, and PET-MAD relaxed them, and then, with every mass set to 25 u, melted the middle of the stack at 5000 K, held it at 3200 K for 4.5 ps, cooled it to 1400 K in 9 ps and then to 100 K, and relaxed it. r²SCAN in our DFT code at 500 eV (PAW, Γ point, dipole correction) then relaxed it for up to 12 steps, towards 0.12 eV/Å. Atoms tagged 0 stayed where the potentials put them, and those tagged 2 moved as one body. The undoped stacks' and crystalline oxides' values were calculated beforehand in our DFT code, with the same PAW files. A threshold shift is the vacuum step of a blank, which is the same stack with a layer of HfO₂, less this stack's. The learned potential is poor for open 4f shells, so it melted Y in place of Dy, and only the DFT relaxation tells the two apart. There Dy is trivalent, with its 4f electrons held in the core, so their levels are left out of the gap.", "check_against_measurements": "This method missed its check: for six elements, differences between mean shifts were 0.32 V off, where 0.25 was allowed and predicting no change gives 0.44. That supports a large change's direction, and not its size. The other quantities are unchecked. No measured shift was compared for B. Measured with Dy alone, in other stacks: about −0.25 V from a 1 nm cap, of which an unknown share reached the interface (Van Elshocht et al., Journal of Vacuum Science and Technology B 27, 209, 2009).", "limits": "There is no silicon channel, gate metal or fixed charge, and the layer was put at the interface by hand. The potentials have no explicit long-range electrostatics. PET-MAD's energies favour large dipoles more than r²SCAN's do, so it probably exaggerates differences between layers. The slab's free faces can set its gap. The melt's height is fixed by an assumed volume for each oxide, which the added thickness mostly repeats.", "note": "This is one small glass. Its step scatters from glass to glass by 0.6 to 1.2 V, depending on the layer, so only the mean of many is a prediction. A state's shares are as our DFT code divides it among the atoms, and another division would give other shares.", "caution": "Some of these results are doubtful; see the notes after them.", "zero_of_the_shifts": "The blank only adds HfO₂ to HfO₂, which should shift nothing, yet its vacuum step lies 0.26 ± 0.05 V from that of the stack with no layer, for an unknown cause. So the zero of these shifts is unsure by about that much, and those from the blank were mostly more negative than the measured ones. This layer's mean shift is negative from the blank and positive from the stack with no layer, so the calculation doesn't show which way it moves a threshold.", "threshold_shift_of_all_cells_V": {"mean": -0.259, "standard_error": 0.069, "cells": 128, "mean_from_the_stack_with_no_layer": 0.006}, "r2SCAN": {"vacuum_step_hafnia_less_silica_eV": -0.559, "slab_gap_eV": 3.867, "highest_filled_state_shares": {"O": 0.95, "Si": 0.0, "Hf": 0.05, "Dy": 0.0, "B": 0.0}, "lowest_empty_state_shares": {"O": 0.4, "Si": 0.01, "Hf": 0.58, "Dy": 0.02, "B": 0.0}, "threshold_shift_V": -0.99, "largest_force_left_eV_per_angstrom": 0.104, "dopants": {"B": {"effective_coordination_number": 2.97, "oxygen_bond_angstrom": 1.375, "share_of_its_oxygens_on_Si": 0.33, "share_of_its_oxygens_on_Hf": 0.5}, "Dy": {"effective_coordination_number": 5.47, "oxygen_bond_angstrom": 2.277, "share_of_its_oxygens_on_Si": 0.41, "share_of_its_oxygens_on_Hf": 0.63}}, "Si_O_Si_bridges": 40, "oxygens_on_one_Si": 16, "O_O_bonds": 0}, "structure_from_the_learned_potentials": {"cell_angstrom": [10.5, 10.5, 29.0], "elements": "O O Si O O O O O O O Si O O O Si Si O O Si Si O O Si Si O O Si O Si Si O Si Si Si Si Si O Si Si O Si O Si O O O O O Si O O O O O O Si O O O O O O O Si O O Si O O O O O Hf O O Hf O O O O O Hf Hf Hf O Hf O O O O Hf O O O Hf O O Hf Hf O O O O O O O Hf O O O Hf Hf Hf O O O O O O O O Hf O O O Hf Hf Hf O Hf O Hf O O Hf O O O O Hf Hf Hf O O O O Dy O Dy O O Dy O O O Dy Dy Dy B O O O B O", "tags": "01011101001011010000100101111100011100000000010100001111011111011111100021121221221111222221221111221121121221112112212122112112122221121122122111111111111111111111", "positions_angstrom": [[8.918, 8.432, 8.316], [1.238, 9.123, 12.287], [9.775, 1.052, 7.082], [7.719, 0.564, 10.947], [1.118, 9.71, 9.738], [5.018, 1.029, 10.732], [4.837, 8.443, 7.914], [0.776, 4.836, 17.904], [6.283, 1.078, 8.53], [0.777, 1.049, 6.495], [5.852, 9.786, 13.506], [5.702, 6.305, 5.486], [0.406, 1.06, 11.358], [4.916, 6.763, 9.936], [7.134, 6.383, 6.358], [1.402, 0.242, 12.42], [3.78, 4.45, 5.231], [2.109, 9.531, 5.37], [1.842, 8.138, 6.212], [5.511, 2.351, 7.884], [6.086, 0.936, 13.562], [2.535, 3.349, 7.184], [4.111, 5.93, 5.881], [8.409, 4.93, 10.198], [6.579, 3.515, 7.661], [8.257, 6.97, 15.871], [0.681, 0.793, 9.733], [2.919, 0.539, 11.988], [0.583, 0.226, 15.352], [8.722, 7.826, 9.812], [4.159, 5.885, 7.505], [8.142, 3.76, 7.384], [2.794, 3.078, 8.754], [0.87, 8.476, 10.824], [2.0, 5.41, 10.89], [2.027, 4.255, 16.97], [8.94, 2.442, 6.783], [2.239, 0.499, 6.068], [9.228, 8.556, 6.725], [8.087, 7.658, 5.956], [5.133, 6.892, 8.348], [8.111, 5.044, 6.358], [3.501, 2.99, 5.92], [4.367, 2.756, 8.953], [4.866, 2.257, 6.41], [9.211, 6.279, 9.869], [2.849, 6.98, 5.562], [6.893, 5.35, 10.527], [3.508, 9.333, 8.243], [3.264, 0.193, 7.349], [6.653, 6.576, 7.9], [2.259, 8.384, 7.78], [9.761, 8.463, 10.864], [5.747, 6.438, 12.436], [1.604, 7.003, 10.608], [4.141, 10.306, 11.181], [0.204, 7.961, 6.268], [2.311, 4.45, 9.589], [6.661, 2.819, 10.878], [7.231, 7.958, 10.449], [5.038, 9.359, 12.118], [3.144, 5.086, 11.99], [8.663, 4.085, 8.894], [6.523, 1.317, 10.213], [3.62, 9.55, 9.843], [0.763, 4.76, 11.798], [6.202, 6.815, 10.981], [1.867, 1.842, 9.309], [7.82, 2.237, 15.124], [9.102, 10.183, 6.473], [2.8, 1.732, 5.137], [9.939, 0.973, 8.702], [10.38, 8.041, 23.436], [8.792, 4.328, 16.853], [1.557, 10.434, 20.091], [6.88, 2.793, 23.438], [0.146, 7.562, 18.179], [1.633, 4.086, 23.81], [3.38, 1.318, 22.049], [5.215, 10.493, 20.207], [10.378, 9.292, 21.852], [3.38, 2.792, 23.436], [5.425, 4.995, 18.114], [10.34, 8.935, 19.763], [3.125, 8.054, 17.973], [0.041, 3.95, 19.75], [8.63, 1.647, 23.863], [3.38, 6.569, 22.051], [6.881, 6.568, 22.05], [8.628, 9.336, 23.81], [8.63, 5.456, 22.338], [3.266, 5.008, 17.917], [10.381, 6.57, 22.047], [1.629, 1.645, 23.861], [1.844, 6.696, 18.656], [5.03, 1.192, 16.376], [1.759, 2.597, 19.618], [1.576, 1.082, 18.165], [3.38, 8.042, 23.438], [5.13, 1.646, 23.862], [5.88, 4.096, 16.38], [9.155, 6.465, 13.424], [10.379, 1.319, 22.05], [4.799, 7.854, 20.161], [1.986, 4.873, 15.507], [5.13, 6.896, 23.862], [5.674, 2.545, 15.006], [6.879, 9.291, 21.854], [10.379, 4.043, 21.856], [6.536, 6.576, 18.342], [6.473, 8.589, 19.648], [8.791, 8.099, 14.369], [6.881, 8.041, 23.437], [8.499, 8.094, 19.599], [1.724, 5.188, 20.212], [5.126, 4.086, 23.811], [8.626, 4.088, 23.812], [7.332, 9.118, 13.555], [6.88, 1.319, 22.05], [4.89, 2.926, 18.858], [8.632, 6.895, 23.863], [5.13, 0.205, 22.337], [9.043, 5.17, 19.907], [4.146, 3.211, 13.842], [3.38, 4.042, 21.852], [5.558, 1.049, 18.354], [8.722, 2.368, 16.828], [1.629, 0.206, 22.335], [5.833, 9.484, 17.97], [5.13, 5.456, 22.338], [5.129, 9.336, 23.811], [8.628, 0.207, 22.337], [6.88, 4.041, 21.854], [6.789, 3.782, 13.519], [3.381, 9.218, 19.77], [1.628, 9.336, 23.808], [1.681, 7.917, 20.185], [7.429, 1.503, 18.025], [3.38, 9.29, 21.853], [10.38, 2.792, 23.438], [3.386, 3.768, 19.882], [1.629, 5.456, 22.338], [1.629, 6.896, 23.862], [1.136, 0.865, 13.894], [8.992, 4.077, 11.475], [1.838, 10.358, 16.32], [2.114, 3.871, 13.662], [10.134, 9.493, 14.961], [5.304, 4.282, 12.06], [4.922, 9.232, 14.676], [4.854, 5.156, 20.1], [7.935, 2.003, 12.622], [10.192, 10.492, 18.358], [10.409, 1.459, 16.184], [9.746, 2.205, 18.949], [4.0, 9.578, 16.474], [8.717, 6.399, 18.006], [8.279, 4.942, 14.728], [9.454, 0.857, 19.195], [10.06, 3.69, 13.525], [8.84, 0.229, 20.204], [3.415, 0.314, 18.362], [10.079, 4.262, 12.297], [2.206, 2.679, 17.033]]}, "structure_after_r2SCAN": {"cell_angstrom": [10.5, 10.5, 29.0], "elements": "O O Si O O O O O O O Si O O O Si Si O O Si Si O O Si Si O O Si O Si Si O Si Si Si Si Si O Si Si O Si O Si O O O O O Si O O O O O O Si O O O O O O O Si O O Si O O O O O Hf O O Hf O O O O O Hf Hf Hf O Hf O O O O Hf O O O Hf O O Hf Hf O O O O O O O Hf O O O Hf Hf Hf O O O O O O O O Hf O O O Hf Hf Hf O Hf O Hf O O Hf O O O O Hf Hf Hf O O O O Dy O Dy O O Dy O O O Dy Dy Dy B O O O B O", "tags": "01011101001011010000100101111100011100000000010100001111011111011111100021121221221111222221221111221121121221112112212122112112122221121122122111111111111111111111", "positions_angstrom": [[8.918, 8.432, 8.316], [1.338, 9.063, 12.218], [9.775, 1.052, 7.082], [7.814, 0.532, 10.859], [1.137, 9.679, 9.683], [5.104, 1.055, 10.753], [4.837, 8.443, 7.914], [0.999, 4.654, 17.701], [6.283, 1.078, 8.53], [0.777, 1.049, 6.495], [6.082, 9.662, 13.344], [5.702, 6.305, 5.486], [0.486, 1.01, 11.331], [4.925, 6.758, 9.936], [7.134, 6.383, 6.358], [1.509, 0.175, 12.346], [3.78, 4.45, 5.231], [2.109, 9.531, 5.37], [1.842, 8.138, 6.212], [5.511, 2.351, 7.884], [6.313, 0.804, 13.425], [2.535, 3.349, 7.184], [4.111, 5.93, 5.881], [8.436, 4.942, 10.189], [6.579, 3.515, 7.661], [8.424, 6.836, 15.712], [0.707, 0.764, 9.698], [3.04, 0.469, 11.985], [0.752, 0.052, 15.228], [8.74, 7.828, 9.812], [4.159, 5.885, 7.505], [8.142, 3.76, 7.384], [2.794, 3.078, 8.754], [0.912, 8.436, 10.77], [2.032, 5.377, 10.883], [2.244, 4.089, 16.76], [8.94, 2.442, 6.783], [2.239, 0.499, 6.068], [9.228, 8.556, 6.725], [8.087, 7.658, 5.956], [5.133, 6.892, 8.348], [8.111, 5.044, 6.358], [3.501, 2.99, 5.92], [4.367, 2.756, 8.953], [4.866, 2.257, 6.41], [9.24, 6.287, 9.843], [2.849, 6.98, 5.562], [6.918, 5.354, 10.5], [3.508, 9.333, 8.243], [3.264, 0.193, 7.349], [6.653, 6.576, 7.9], [2.259, 8.384, 7.78], [9.801, 8.451, 10.857], [5.783, 6.373, 12.428], [1.644, 6.967, 10.568], [4.264, 10.285, 11.144], [0.204, 7.961, 6.268], [2.281, 4.432, 9.56], [6.79, 2.812, 10.774], [7.252, 7.941, 10.442], [5.227, 9.291, 11.956], [3.207, 4.969, 11.918], [8.663, 4.085, 8.894], [6.602, 1.302, 10.178], [3.649, 9.581, 9.825], [0.82, 4.755, 11.826], [6.213, 6.806, 10.98], [1.886, 1.821, 9.288], [7.998, 2.165, 14.946], [9.102, 10.183, 6.473], [2.8, 1.732, 5.137], [9.939, 0.973, 8.702], [10.661, 7.858, 23.209], [8.951, 4.182, 16.729], [1.819, 10.252, 19.869], [7.16, 2.61, 23.212], [0.408, 7.394, 17.957], [1.914, 3.903, 23.584], [3.661, 1.135, 21.822], [5.48, 10.33, 19.98], [10.659, 9.109, 21.626], [3.661, 2.608, 23.21], [5.664, 4.851, 17.899], [10.606, 8.746, 19.551], [3.387, 7.867, 17.756], [0.288, 3.761, 19.54], [8.911, 1.464, 23.636], [3.661, 6.386, 21.824], [7.162, 6.385, 21.824], [8.909, 9.153, 23.584], [8.911, 5.272, 22.111], [3.503, 4.83, 17.677], [10.662, 6.387, 21.82], [1.91, 1.462, 23.634], [2.095, 6.524, 18.437], [5.223, 1.024, 16.187], [2.018, 2.429, 19.388], [1.822, 0.907, 17.975], [3.661, 7.859, 23.211], [5.41, 1.462, 23.635], [6.107, 3.989, 16.131], [9.278, 6.25, 13.267], [10.66, 1.136, 21.823], [5.08, 7.678, 19.956], [2.147, 4.732, 15.306], [5.411, 6.712, 23.636], [5.811, 2.389, 14.817], [7.16, 9.108, 21.627], [10.66, 3.86, 21.629], [6.802, 6.412, 18.158], [6.743, 8.411, 19.412], [8.982, 7.914, 14.199], [7.162, 7.858, 23.211], [8.77, 7.915, 19.392], [1.994, 5.006, 19.988], [5.407, 3.903, 23.584], [8.907, 3.905, 23.586], [7.544, 8.956, 13.374], [7.161, 1.136, 21.824], [5.15, 2.784, 18.604], [8.913, 6.712, 23.636], [5.411, 0.022, 22.111], [9.318, 5.002, 19.717], [4.259, 3.035, 13.68], [3.66, 3.859, 21.626], [5.773, 0.884, 18.152], [8.908, 2.218, 16.655], [1.91, 0.023, 22.108], [6.042, 9.303, 17.748], [5.41, 5.273, 22.112], [5.41, 9.153, 23.584], [8.909, 0.024, 22.111], [7.16, 3.858, 21.628], [6.87, 3.667, 13.372], [3.658, 9.022, 19.549], [1.909, 9.153, 23.582], [1.958, 7.73, 19.97], [7.649, 1.29, 17.813], [3.661, 9.107, 21.627], [10.661, 2.609, 23.212], [3.638, 3.606, 19.664], [1.91, 5.273, 22.112], [1.91, 6.712, 23.636], [1.25, 0.798, 13.81], [9.058, 4.091, 11.434], [2.044, 10.185, 16.137], [2.204, 3.654, 13.528], [10.329, 9.31, 14.806], [5.379, 4.198, 11.955], [5.147, 9.074, 14.484], [5.107, 4.987, 19.868], [8.125, 1.993, 12.511], [10.451, 10.302, 18.157], [10.571, 1.274, 16.051], [9.973, 2.019, 18.756], [4.217, 9.402, 16.277], [8.982, 6.226, 17.827], [8.307, 4.783, 14.661], [9.712, 0.667, 18.984], [10.085, 3.58, 13.462], [9.092, 0.036, 19.989], [3.661, 0.148, 18.162], [10.108, 4.298, 12.307], [2.412, 2.509, 16.786]]}, "notes_on_the_results": {"known_limit": "Where our DFT code holds a lanthanide's 4f shell in the core, it uses pslibrary's PAW files with an added f projector. That projector was set by agreement with VASP, so a repeat in VASP isn't wholly independent. "}, "run_times": ["melt and quench of 2 cells with the learned potential PET-MAD, 64 runs (164 atoms): 3,274 to 5,510 s each on 4 vCPUs (AMD EPYC).", "r²SCAN relaxation in our DFT code, 128 runs (164 atoms): 138 to 979 s each on 16 vCPUs (AMD EPYC, Intel Xeon).", "HSE06 single point in our DFT code, 4 runs (164 atoms): 504 to 807 s each on 16 vCPUs (AMD EPYC)."]}